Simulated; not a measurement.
{"formula": "MgPd4Pt3", "space_group": "C2/m", "property": "optical response and colour of a metal", "method": {"name": "r²SCAN", "program": "dft", "known_error": "In our tests on 21 metals, its reflectance near 633 nm missed the measured one by 4 percentage points in the median, but by 19 to 28 in copper, TiN and AuAl₂, and in an earlier test by 38 in VN."}, "notes": ["The spectrum is that of independent particles, without local fields or spin–orbit coupling. The free electrons' damping isn't calculated, but taken as 0.1 eV. The transitions between bands are smeared by 0.1 eV, and their lifetimes, which would smooth peaks and dips, are left out.", "A reflectance is a flat surface's at normal incidence, and the colour is that of its mirror reflection in daylight. They and ε are means over polarisations. The film is free-standing and has that mean ε, and the sunlight is AM1.5G. The sphere is far smaller than the wavelength, and a value for a range is a mean over photon energy.", "The lowest plasmon is taken as the first energy at which ε₁ rises through zero with an ε₂ under 2, or under 5 if that zero is sharp. The strongest peak of energy loss can lie far higher. Over 8 eV ε₁ often grazes zero, so the plasmon can be many eV wide, and another zero could have counted. Its energy hasn't been tested against measurement."], "values": {"unscreened_plasma_energy_of_free_electrons_eV": 3.58, "least_unscreened_plasma_energy_over_polarisations_eV": 3.31, "polarisation_of_plasmon_and_onset": "in the direction in which the crystal conducts best", "lowest_plasmon_eV": 23.5, "interband_onset_eV": null, "reflectance_percent": {"450 nm": 62, "550 nm": 66, "633 nm": 70, "650 nm": 70}, "permittivity_at_633_nm": {"ε1": -14, "ε2": 21}, "interband_ε2": {"0.5 eV": 131, "0.75 eV": 78, "1 eV": 58, "1.25 eV": 44, "1.5 eV": 34, "2 eV": 20, "3 eV": 12, "5 eV": 4.7}, "plasmonic_quality_−ε1/ε2_at_633_nm": 0.68, "colour_CIELAB": {"L*": 85, "a*": 1, "b*": 3, "C*": 4}, "sunlight_absorbed_by_an_opaque_piece_percent": 29, "daylight_through_a_10_nm_film_percent": 22, "width_of_hyperbolic_range_eV": 0.0, "absorption_of_a_small_sphere_in_water_um2_per_um3": {"400 to 700 nm": 15, "700 to 1350 nm": 3.1}, "mean_interband_ε2_from_800_to_2500_nm": 63}, "structure": {"cell": {"a": 8.669, "b": 3.966, "c": 7.956, "beta": 117.65}, "sites": [["Mg", "2a", 0, 0, 0], ["Pd", "4i", 0.247, 0, 0.3724], ["Pd", "4i", 0.2519, 0, 0.8747], ["Pt", "2c", 0, 0, 0.5], ["Pt", "4i", 0.4977, 0, 0.2495]], "relaxed_in": "r²SCAN", "starting_structure": "a calculated one from the Alexandria database"}, "ground_state": {"method": "r²SCAN", "program": "dft", "energy_above_hull_meV_per_atom": 62, "magnetic_order": "none"}, "notes_on_the_results": {"notes": ["The free electrons' plasma energy is 3.58 eV (3.8 at 19° from c, 3.6 along b and 3.3 at 46° from a). The plasmon is given for light polarised in the direction in which the crystal conducts best. That polarisation's ε₁ first rises through zero at 7.44 eV, but with an ε₂ of 2.9 that is too damped to count as a plasmon. With such a loss a zero counts only if its width is under a fifth of its energy, and this one's width is 6.68 eV. The lowest zero that is sharp, or has little loss, is the plasmon at 23.50 eV.", "For light polarised in the direction in which the crystal conducts best, the ε₂ of the transitions between bands is already over 1 at 0.3 eV, the lowest energy that is looked at, so no onset is given. A clear window, in which it stays under 1 just above the plasmon, is looked for only where the plasmon lies under 5 eV.", "At 633 nm, depending on the polarisation, the reflectance runs from 66 to 72%, a contrast of 6 points.", "The absorption of a small sphere of it in water has no strong, clear peak between 0.5 and 5 eV, but rises to 105 μm² per μm³ by 5 eV. The sphere's plasmon needs ε₁ near −3.5 and a small ε₂.", "From 7.14 eV to 7.50 eV, ε₁ is negative for one polarisation and positive for another. But to count as hyperbolic it has to be larger in size than ε₂ in both, and no such range is 0.05 eV wide. Within that stretch it comes nearest at 7.41 eV, where ε is −0.12 + 2.8i at 45° from c and 0.13 + 2.9i along b."]}, "run_times": {"this_property": ["r²SCAN single point with independent-particle optics (8 atoms, 480 k-points, 240-point k-mesh for the optics, 142 bands, k·p interpolation between the k-points): 2.5 min on 4 vCPUs (AMD EPYC)."]}}